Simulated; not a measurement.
{"formula": "Ti3Cu2In3", "space_group": "P-62m", "property": "magnetic ground state among collinear orders", "method": {"name": "r²SCAN", "program": "dft", "known_error": "On metals with no moment on V to Ni or in an f shell in our tests, it told rightly whether a magnet has a net moment or is an antiferromagnet in 4 of 7, gave moments to 7 of 18 that have no magnetic order, and made weak magnets' moments several times too large. Its competing phases and elements may have used any of our builds. Put on one zero, their energies agreed within 0.13 meV per atom in nine of ten, but about one magnetic run in fifty ended in another state."}, "notes": ["The moments are spins alone, and a site's is that within a sphere whose radius is about 0.4 of its atom's shortest bond.", "The polarisation is averaged over about 0.1 eV, and is negative since it favours the spin of the negative moments.", "r²SCAN can give a metal moments that are too large, or that the real one lacks, and can choose the wrong order."], "caution": "Some of these results are doubtful; see the notes after them.", "values": {"magnetic_order": "ferrimagnetic", "kind_of_order_is_decided_in_this_method": false, "net_moment_μB_per_formula_unit": 0.05, "magnetisation_T": 0.004, "site_moments_μB": {"Ti": [0.33, -0.61]}, "spin_polarisation_at_fermi_level_percent": -35, "list_of_orders": [{"order": "the ground state's order (spins opposed in 2/3 of the Ti–Ti pairs at 3.75 Å and 2/3 at 5.10 Å)", "energy_meV_per_magnetic_atom": -5.2}, {"order": "spins opposed in 2/3 of the Ti–Ti pairs at 3.75 Å and none at 5.10 Å", "energy_meV_per_magnetic_atom": -0.6}, {"order": "parallel spins (0.3 μB on Ti)", "energy_meV_per_magnetic_atom": 0}, {"order": "no moments", "energy_meV_per_magnetic_atom": 12.3}]}, "structure": {"cell": {"a": 7.172, "c": 3.096}, "sites": [["Ti", "3f", 0.4107, 0, 0], ["Cu", "2d", "1/3", "2/3", 0.5], ["In", "3g", 0.7574, 0, 0.5]], "relaxed_in": "r²SCAN", "starting_structure": "a calculated one from the Alexandria database"}, "ground_state": {"method": "r²SCAN", "program": "dft", "energy_above_hull_meV_per_atom": 42}, "notes_on_the_results": {"notes": ["By their coarse meshes of k-points, the list's energies can be several meV off.", "The magnetic order is undecided, since the lowest states are too close to rank with confidence. One of them has a net moment of 1.0 μB per formula unit, and the values are for another. Spins are parallel out to 3.10 Å, and opposed in 2/3 of the Ti–Ti pairs at 3.75 Å and in 2/3 at 4.87 Å.", "This is the lowest state found from seven collinear starts. The list's distances and energies, per Ti, are from rougher runs with fewer k-points, on the structure relaxed from parallel spins. With the full k-points, and relaxed only where that promised a gain, this state lies 3.8 meV per Ti below parallel spins. Relaxing this order promised next to no gain, so its structure is the one to which the parallel start relaxed."]}}